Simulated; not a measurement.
{"formula": "FeZr(PO4)3", "space_group": "Pna2_1", "property": "band gap", "method": {"name": "HSE06, without phonons or spin–orbit coupling", "program": "dft", "known_error": "In our tests on 44 magnetic insulators of 3d metals, HSE06 missed the measured gap, mostly an edge of absorption, by 0.7 eV on average, and was usually too wide."}, "notes": ["Whether the gap is direct is judged in the zone of the magnetic cell, which is twice as large as the crystal's primitive cell and folds its bands.", "HSE06 can hold up moments and open a false gap in a compound that is really a metal, as many with one d electron or a mixed valence are.", "The remaining notes are on the crystal's structure and ground state.", "r²SCAN+U can choose the wrong magnetic order, or give one to a crystal that really has none."], "caution": "The crystal's structure or ground state is in some doubt; see the notes after the results.", "values": {"band_gap_eV": 0.81, "gap_type": "direct", "least_direct_gap_eV": 0.81, "sizes_of_the_largest_moments_within_atomic_spheres_μB": {"Fe": 4.06, "O": 0.4}}, "structure": {"cell": {"a": 8.897, "b": 8.84, "c": 12.336}, "sites": [["Fe", "4a", 0.0418, 0.0019, 0.005], ["Zr", "4a", 0.0354, 0.5, 0.2614], ["P", "4a", 0.0982, 0.1259, 0.7377], ["P", "4a", 0.1219, 0.6514, 0.5252], ["P", "4a", 0.2455, 0.2173, 0.392], ["O", "4a", 0.0054, 0.9468, 0.1551], ["O", "4a", 0.0213, 0.5893, 0.6152], ["O", "4a", 0.0616, 0.0635, 0.8508], ["O", "4a", 0.0762, 0.581, 0.4176], ["O", "4a", 0.0755, 0.2981, 0.739], ["O", "4a", 0.1002, 0.8231, 0.5108], ["O", "4a", 0.1347, 0.1269, 0.4606], ["O", "4a", 0.1495, 0.6109, 0.8315], ["O", "4a", 0.1585, 0.3127, 0.3103], ["O", "4a", 0.1623, 0.8138, 0.971], ["O", "4a", 0.2139, 0.1224, 0.0507], ["O", "4a", 0.2366, 0.5921, 0.2123]], "relaxed_in": "r²SCAN+U (U = 2.5 eV on Fe)", "starting_structure": "a calculated one from the Alexandria database"}, "ground_state": {"method": "r²SCAN+U", "program": "dft", "energy_above_hull_meV_per_atom": 140, "band_gap_eV": 0.15, "magnetic_order": "antiferromagnetic"}, "notes_on_the_results": {"notes": ["The remaining notes are on the crystal's structure and ground state.", "In its magnetic order, a distortion shifts atoms by up to 0.02 Å, which is averaged out in the structure that is given."]}, "run_times": {"this_property": ["HSE06 single point with band energies, 3 runs (136 atoms, 2 k-points, spin-polarised): from 6.0 min (bands at 3 k-points) to 14 min (bands at 5 k-points) on 32 vCPUs (Intel Xeon), summing to 26 min.", "PBEsol+U single point, 2 runs (136 atoms, 2 k-points, spin-polarised): 14 to 30 s each on 16 vCPUs.", "PBEsol+U search for the lowest filling of the orbitals (136 atoms, 2 k-points, spin-polarised, light settings): 3.5 min on 16 vCPUs (Intel Xeon).", "Together these used 15 vCPU-hours."]}}